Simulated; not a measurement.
{"formula": "Ba3SrAs3", "space_group": "P2_13", "property": "relaxed structure and formation energy", "method": {"name": "r²SCAN+rVV10", "program": "dft", "known_error": "On compounds with a large volume per atom in our tests, it missed measured formation enthalpies by 0.06 eV per atom and volumes by 1.7% on average. Its competing phases and elements may have used any of our builds. Put on one zero, their energies agreed within 0.13 meV per atom in nine of ten, but about one magnetic run in fifty ended in another state."}, "notes": ["A learned potential took the relaxation's first steps, and DFT finished it. No distortion of lower symmetry was looked for, except any that an order of spins or orbitals brings, so the crystal may be unstable against one.", "The hull is built from a list of measured and predicted phases of these elements, in the same method. Most of those were relaxed by a learned potential and then loosely by DFT, which in a few left the potential's cell as it was.", "The states at the Fermi level are averaged over about 0.1 eV.", "A label such as Ba1 counts that element's sites, in the structure's order.", "The formation energy is relative to bcc Ba, fcc Sr (ferromagnetic in r²SCAN+rVV10, unlike the real metal; the moments lower that metal by about 8 meV per Sr atom) and grey As.", "Our list of phases has no other structure of this formula, so none was compared."], "caution": "Some of these results are doubtful; see the notes after them.", "structure": {"cell": {"a": 9.797}, "sites": [["Ba", "4a", 0.0718, 0.0718, 0.0718], ["Ba", "4a", 0.3199, 0.3199, 0.3199], ["Ba", "4a", 0.571, 0.571, 0.571], ["Sr", "4a", 0.8196, 0.8196, 0.8196], ["As", "12b", 0.0052, 0.7505, 0.12]], "relaxed_in": "r²SCAN+rVV10", "before_relaxation": {"source": "a calculated one from the Alexandria database", "space_group": "P2_13", "cell": {"a": 9.933}, "sites": [["Ba", "4a", 0.069, 0.069, 0.069], ["Ba", "4a", 0.3181, 0.3181, 0.3181], ["Ba", "4a", 0.5685, 0.5685, 0.5685], ["Sr", "4a", 0.8165, 0.8165, 0.8165], ["As", "12b", 0.0055, 0.7502, 0.1202]]}}, "values": {"formation_energy_eV_per_atom": -1.312, "energy_above_hull_meV_per_atom": 56, "cohesive_energy_eV_per_atom": 3.86, "band_gap_eV": 0.0, "states_at_fermi_level_per_eV_per_atom": 1.09, "unenhanced_sommerfeld_coefficient_mJ_per_K2_per_mol_of_atoms": 2.57, "density_g_per_cm3": 5.12, "volume_Å3_per_atom": 33.58, "magnetic_order": "ferromagnetic", "kind_of_order_is_decided_in_this_method": false, "net_moment_μB_per_formula_unit": 0.2, "dimensions_of_bonding": 3, "is_polar": false, "nearest_neighbours_Å": {"Sr–As": 3.21, "Ba–As": 3.25}, "neighbours": {"Ba1": "6 As (3 at 3.25 and 3 at 3.57 Å)", "Ba2": "6 As (3 at 3.31 and 3 at 3.47 Å) [BaAs₆ octahedron, angles 81 to 106°]", "Ba3": "6 As (3 at 3.27 and 3 at 3.56 Å) [BaAs₆ octahedron, angles 80 to 108°]", "Sr": "6 As (3 at 3.21 and 3 at 3.52 Å) [SrAs₆ octahedron, angles 80 to 107°]", "As": "2 Sr at 3.21 and 3.52 Å and 6 Ba at 3.25 to 3.57 Å"}, "shortest_distances_of_other_pairs_Å": {"Ba–Ba": 3.77, "Ba–Sr": 3.79}, "lowest_mixture_of_other_formulas": [{"formula": "Ba5As4", "space_group": "Cmce", "share_of_atoms": 0.643, "formation_energy_eV_per_atom": -1.375, "structure_is_by_analogy": true}, {"formula": "Sr3As2", "space_group": "Pnma", "share_of_atoms": 0.238, "formation_energy_eV_per_atom": -1.357, "structure_is_by_analogy": true}, {"formula": "Ba3As2", "space_group": "I-42d", "share_of_atoms": 0.119, "formation_energy_eV_per_atom": -1.353, "structure_is_by_analogy": true}], "energy_above_that_mixture_meV_per_atom": 56}, "notes_on_the_results": {"notes": ["Through their 6 As, Ba1 and Ba3 each share faces with 4 Ba and 1 Sr, edges with 3 Ba and 3 Sr, and corners with 12 Ba (Ba–As–Ba 130 to 163°) and 3 Sr. Through its 6 As, Ba2 shares faces with 2 Ba and 3 Sr, edges with 6 Ba, and corners with 12 Ba (Ba–As–Ba 132 to 137°) and 3 Sr. Through its 6 As, Sr shares faces with 5 Ba, edges with 6 Ba, and corners with 9 Ba and 6 Sr (Sr–As–Sr 134°).", "The magnetic order is undecided, since the lowest states are too close to rank with confidence. DFT often gives a metal weak moments that the real one lacks, so this one's may not be real.", "Its Fermi level lies about 0.4 eV below a gap of about 1.5 eV, with 4 holes between them for every 28 atoms."]}, "run_times": {"relaxation_and_ground_state": ["The learned potential PET-MAD, first guess at the structure, which DFT may not use (28 atoms): 18 s on 4 vCPUs (AMD EPYC).", "r²SCAN+rVV10 single point, 14 runs: from 20 s (28 atoms, 54 k-points, light settings) to 2.7 min (28 atoms, 54 k-points, spin-polarised, light settings) on 16 vCPUs (Intel Xeon), summing to 18 min.", "r²SCAN+rVV10 relaxation (28 atoms, 54 k-points, spin-polarised, 5 steps): 1.9 min on 16 vCPUs (Intel Xeon).", "r²SCAN+rVV10 single point with band energies (28 atoms, 5×5×5 k-mesh, bands at 32 k-points, spin-polarised): 2.9 min on 16 vCPUs (Intel Xeon).", "Together these used 6.2 vCPU-hours."]}}